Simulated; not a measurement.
{"formula": "AgNiSe4", "space_group": "P2/c", "property": "band gap", "method": {"name": "HSE06, without phonons or spin–orbit coupling", "program": "dft", "known_error": "In our tests HSE06 closed several narrow gaps, of up to 0.3 eV, and an optical one of 0.75 eV. A zero can also be false where the real crystal has a lower symmetry."}, "notes": ["The calculation keeps the crystal's symmetry, so it could miss a gap that needs orbitals or charges to order, or atoms to pair."], "values": {"band_gap_eV": 0.0}, "structure": {"cell": {"a": 8.085, "b": 4.074, "c": 9.096, "beta": 120.89}, "sites": [["Ag", "2e", 0, 0.0374, 0.25], ["Ni", "2b", 0.5, 0.5, 0], ["Se", "4g", 0.2326, 0.4421, 0.7297], ["Se", "4g", 0.3147, 0.1293, 0.5474]], "relaxed_in": "r²SCAN", "starting_structure": "a calculated one from the Alexandria database"}, "ground_state": {"method": "r²SCAN", "program": "dft", "energy_above_hull_meV_per_atom": 84, "band_gap_eV": 0.0, "magnetic_order": "none"}, "run_times": {"this_property": ["HSE06 single point with band energies (12 atoms, 72 k-points, bands at 9 k-points): 58 s on 16 vCPUs (Intel Xeon).", "HSE06 single point (12 atoms, 72 k-points): 58 s on 16 vCPUs (Intel Xeon).", "Together these used 31 vCPU-minutes."]}}